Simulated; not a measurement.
{"formula": "NbSbO4", "space_group": "P-1", "property": "effective masses", "method": {"name": "r²SCAN without spin–orbit coupling or phonons, as the bare bands' conductivity masses, averaged over each edge's carriers at 300 K", "program": "The DFT code and BoltzTraP2 26.3.1"}, "notes": ["A carrier's mass is the harmonic mean over directions.", "The distance to the next band is the least at one k-point, among the states within 0.1 eV of the edge.", "Coordinates of k are in the reciprocal axes of the conventional cell.", "The remaining notes are on the crystal's structure and ground state.", "The gap in r²SCAN is typically 20 to 30% too narrow, by our tests."], "caution": "Some of these results are doubtful; see the notes after them.", "structure": {"cell": {"a": 5.472, "b": 7.614, "c": 8.249, "alpha": 102.81, "beta": 90.43, "gamma": 93.5}, "sites": [["Nb", "2i", 0.2205, 0.3424, 0.1753], ["Nb", "2i", 0.2418, 0.327, 0.6759], ["Sb", "2i", 0.2415, 0.8866, 0.1545], ["Sb", "2i", 0.2761, 0.8449, 0.6507], ["O", "2i", 0.0024, 0.9043, 0.8165], ["O", "2i", 0.0516, 0.8338, 0.3464], ["O", "2i", 0.081, 0.5526, 0.7459], ["O", "2i", 0.185, 0.3136, 0.9535], ["O", "2i", 0.2689, 0.3267, 0.4593], ["O", "2i", 0.4391, 0.545, 0.2317], ["O", "2i", 0.4355, 0.099, 0.6802], ["O", "2i", 0.4622, 0.1485, 0.1704]], "relaxed_in": "r²SCAN", "starting_structure": "a guess, made by putting other elements into another crystal's structure, and relaxing or resizing it with learned potentials"}, "values": {"electron_mass_mₑ": 3.5, "electron_masses_by_direction_mₑ": {"at 6° from the normal to the bc plane": 1.4, "at 6° from b": 9.3, "normal to the ab plane": 38}, "electron_density_of_states_mass_mₑ": 6.8, "effective_density_of_conduction_states_at_300_K_per_cm3": 4.4e+20, "conduction_bottom_at": "near k = (0.03, −0.15, 0.43)", "distance_to_the_next_conduction_band_eV": 0.01, "hole_mass_mₑ": 1.8, "hole_masses_by_direction_mₑ": {"at 20° from the normal to the ab plane": 0.99, "at 25° from the normal to the bc plane": 2.2, "at 14° from b": 4.5}, "hole_density_of_states_mass_mₑ": 2.0, "effective_density_of_valence_states_at_300_K_per_cm3": 7e+19, "valence_top_at": "Γ", "distance_to_the_next_valence_band_eV": 0.44}, "ground_state": {"method": "r²SCAN", "program": "dft", "energy_above_hull_meV_per_atom": 42, "magnetic_order": "none"}, "notes_on_the_results": {"notes": ["The remaining notes are on the crystal's structure and ground state.", "The crystal lies 42 meV per atom above another structure of this formula, a measured one (COD 1530606) in space group Pna2_1."], "on_the_method": {"known_error": "We have no test on bands as narrow as its electrons', whose masses depend strongly on the functional, and whose real carriers often hop as small polarons, while in our tests the holes' masses of nine semiconductors were 13% off HSE06's."}}, "run_times": {"this_property": ["r²SCAN single point with band energies, 5 runs (24 atoms, 30 k-points): from 12 s (bands at 91 k-points) to 29 s (bands at 267 k-points) on 16 vCPUs (AMD EPYC), summing to 1.9 min.", "r²SCAN single point with band energies (24 atoms, 30 k-points, bands at 1 k-point): 12 s on 4 vCPUs (AMD EPYC).", "BoltzTraP2, band interpolation and Boltzmann transport (24 atoms, 5 bands, 606 irreducible k-points): 6 s on 4 vCPUs (Intel Xeon).", "Together these used 32 vCPU-minutes."]}}